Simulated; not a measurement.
{"formula": "Li4HgSb2", "space_group": "R-3m", "property": "effective masses", "method": {"name": "r²SCAN+rVV10 without spin–orbit coupling or phonons, as the bare bands' conductivity masses, averaged over each edge's carriers at 300 K", "program": "The DFT code and BoltzTraP2 26.3.1", "known_error": "In our tests against HSE06 with spin–orbit coupling, r²SCAN's mean masses were 8% off for the electrons of 12 semiconductors and 13% off for the holes of nine, which were mostly too light."}, "notes": ["A carrier's mass is the harmonic mean over directions.", "The distance to the next band is the least at one k-point, among the states within 0.1 eV of the edge.", "Spin–orbit coupling on its heavy atoms can change the masses markedly.", "Spin–orbit coupling splits a degenerate valence top, and can make the holes' density-of-states mass lighter.", "Coordinates of k are in the reciprocal axes of the conventional cell.", "The remaining notes are on the crystal's structure and ground state.", "Without spin–orbit coupling, a narrow gap in r²SCAN+rVV10 of a compound of Sb, Te, Hg or Tl can be too wide as well as too narrow.", "With spin–orbit coupling a gap in r²SCAN+rVV10 is usually too narrow, so it needn't be nearer the real one than the gap without."], "values": {"electron_mass_mₑ": 0.42, "electron_masses_by_direction_mₑ": {"in the ab plane": 0.55, "along c": 0.28}, "electron_density_of_states_mass_mₑ": 1.4, "effective_density_of_conduction_states_at_300_K_per_cm3": 4.4e+19, "conduction_bottom_at": "near k = (0.48, 0, 0.99)", "distance_to_the_next_conduction_band_eV": 1.05, "hole_mass_mₑ": 0.55, "hole_masses_by_direction_mₑ": {"in the ab plane": 0.46, "along c": 0.91}, "hole_density_of_states_mass_mₑ": 1.1, "effective_density_of_valence_states_at_300_K_per_cm3": 3e+19, "valence_top_at": "zone-boundary point k = (0, 0, 1.5)", "distance_to_the_next_valence_band_eV": 0.0}, "structure": {"cell": {"a": 4.818, "c": 26.702}, "sites": [["Li", "6c", 0, 0, 0.2088], ["Li", "6c", 0, 0, 0.4184], ["Hg", "3a", 0, 0, 0], ["Sb", "6c", 0, 0, 0.0998]], "relaxed_in": "r²SCAN+rVV10", "starting_structure": "a calculated one from the Alexandria database"}, "ground_state": {"method": "r²SCAN+rVV10", "program": "dft", "energy_above_hull_meV_per_atom": 68, "magnetic_order": "none"}, "notes_on_the_results": {"notes": ["Two bands meet at the valence top, to within 5 meV."]}, "run_times": {"this_property": ["r²SCAN+rVV10 single point with band energies (7 atoms, 196 k-points, bands at 42 k-points): 14 s on 4 vCPUs (Intel Xeon).", "r²SCAN+rVV10 single point with band energies, 5 runs (7 atoms, 196 k-points): from 4 s (bands at 257 k-points) to 9 s (bands at 241 k-points) on 16 vCPUs, summing to 29 s.", "BoltzTraP2, band interpolation and Boltzmann transport (7 atoms, 5 bands, 744 irreducible k-points): 28 s on 4 vCPUs (Intel Xeon).", "Together these used 11 vCPU-minutes."]}}